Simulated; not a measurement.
{"formula": "BaGaF5", "space_group": "C2/c", "property": "orbital make-up of the electronic states", "method": {"name": "r²SCAN, with Löwdin's projections of the states", "program": "our DFT code", "known_error": "In our tests on 61 crystals, our DFT code and VASP agreed within 0.05 eV on a centre and 1 point on a share nine times in ten, but another choice of orbitals often changes a share by 10 to 60% of itself, and typically moves a centre by 0.1 eV, or by 0.3 for an early metal's d and 0.7 for a metal's p."}, "notes": ["Our DFT code projects the states on free atoms' orbitals, made orthogonal by Löwdin's method, and our own script averages over energy, so counts and shares are approximate.", "A shell's centre is the mean energy of the middle 80% of its filled states, over all its element's atoms, and its marks are the means around their 10% and 90% points. Its count includes its share of the bonds, so a formally empty shell has one too.", "What a shell has below the lowest energy that is counted, as in the 2s bands of N, O and F, is left out, so its count can be short.", "Energies are from the valence-band top, and states are counted down to −12 eV, or −17 for Ba 5p and Ga 4s. A shell may have gaps between its marks, so its centre is a mean and needn't be a level. Weight in a distant band can pull a mark far out, and the centre too.", "The shares of the highest filled and the lowest empty state are means over any states that are degenerate with them. Those within 0.3 eV can differ, since a flatter band nearby can outweigh that state.", "The empty d shell of Ba is projected on for the shares, and not for the counts.", "The d shell of Ba is wide enough to take in part of the neighbours' states, so its weight in the filled states can be too high.", "These states are calculated without spin–orbit coupling, which would split Ba 5p.", "The remaining notes are on the crystal's structure and ground state.", "The gap of a halide in r²SCAN is typically 25 to 35% too narrow, by our tests."], "caution": "Some of these results are doubtful; see the notes after them.", "structure": {"cell": {"a": 9.609, "b": 6.999, "c": 7.968, "beta": 114.62}, "sites": [["Ba", "4e", 0, 0.4522, 0.25], ["Ga", "4a", 0, 0, 0], ["F", "4e", 0, 0.0543, 0.25], ["F", "8f", 0.0187, 0.2666, 0.9753], ["F", "8f", 0.2084, 0.0256, 0.6073]], "relaxed_in": "r²SCAN", "starting_structure": "a guess, made by putting other elements into a structure that a learned potential had relaxed, and scaling its cell"}, "values": {"filled_shells": {"Ba 5p": {"electrons_per_atom": 5.9, "centre_eV": -8.29, "lower_mark_eV": -8.5, "upper_mark_eV": -6.5}, "Ga 4s": {"electrons_per_atom": 0.4, "centre_eV": -4.57, "lower_mark_eV": -5.2, "upper_mark_eV": -3.5}, "Ga 4p": {"electrons_per_atom": 0.6, "centre_eV": -2.57, "lower_mark_eV": -3.8, "upper_mark_eV": -1.4}, "F 2p": {"electrons_per_atom": 5.7, "centre_eV": -1.2, "lower_mark_eV": -3.3, "upper_mark_eV": -0.2}}, "shares_within_0.3_eV_of_the_valence_band_top_percent": {"F 2p": 99, "Ba 5d": 1, "the rest": 1}, "shares_within_0.3_eV_of_the_conduction_band_bottom_percent": {"Ga 4s": 27, "F 2p": 7, "Ba 5d": 1, "Ga 4p": 1, "the rest": 64}, "shares_of_the_highest_filled_state_percent": {"F 2p": 99, "the rest": 1}, "shares_of_the_lowest_empty_state_percent": {"Ga 4s": 25, "F 2p": 6, "Ba 5d": 1, "the rest": 69}}, "ground_state": {"method": "r²SCAN", "program": "our DFT code", "energy_above_hull_meV_per_atom": 82, "magnetic_order": "none"}, "notes_on_the_results": {"notes": ["The highest energy at which Ba 5p holds most of the states is −8.09 eV, and the next band begins 2.95 eV above that.", "The rest of the states lies in shells that aren't named, such as most elements' outer s, or in no orbital, as between the atoms. At the conduction-band bottom it is so large that the named shells are a poor description. Most metals' empty p shells aren't projected on, so their neighbours' counts and shares take in part of that weight.", "The remaining notes are on the crystal's structure and ground state.", "Started from a learned potential's guess instead, DFT relaxes the crystal into another form, with space group C2/c and 14.34 Å³ per atom, which is 4 meV per atom lower.", "The crystal lies 82 meV per atom above another structure of this formula, a measured one (COD 1529817) in space group P2_12_12_1."]}, "run_times": {"this_property": ["Our DFT code, r²SCAN single point with density of states, 2 runs (14 atoms, 100 k-points, 800-point k-mesh for the density of states): 19 to 37 s each on 16 vCPUs.", "Of these, the runs added for the analysis of the shells (methods run: r²SCAN) used 5.1 vCPU-minutes.", "Of these, the runs added for the analysis of the band edges (methods run: r²SCAN) used 9.9 vCPU-minutes.", "A calculation may also rest on runs that weren't added for it."]}}